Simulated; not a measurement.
{"formula": "Ca2PdPt3Al4", "space_group": "P-4m2", "property": "electric field gradients and quadrupole couplings", "method": {"name": "r²SCAN", "program": "our DFT code", "known_error": "These runs use's own PAW data, which differ from the ground state's."}, "notes": ["The gradients are for atoms at rest. Vzz is the tensor's principal value of largest size. A coupling is the size of eQVzz/h, for the isotope's tabulated quadrupole moment Q (Stone, IAEA, INDC(NDS)-0833, 2021). A site's number counts its element's sites in the structure's order.", "Spin–orbit coupling is left out, which can move the gradients at and beside Pt. In our tests it moved some heavy elements' by next to nothing, and Bi's in Bi₂Se₃ by over half.", "At Ca, Pd, Al1, Al2 and Al3, a coarser mesh of k-points may change the gradient by up to a quarter, or by 0.04 × 10²¹ V/m² where it is small."], "caution": "Some of these results are doubtful; see the notes after them.", "values": {"sites": {"Ca": {"Vzz_1e21_V_per_m2": 1.13, "asymmetry": 0.32, "isotope": "43Ca", "quadrupole_coupling_size_MHz": 1.11, "highest_NQR_line_MHz": 0.236}, "Pd": {"Vzz_1e21_V_per_m2": 9.68, "asymmetry": 0.0, "isotope": "105Pd", "quadrupole_coupling_size_MHz": 154, "highest_NQR_line_MHz": 46.3}, "Pt1": {"Vzz_1e21_V_per_m2": 15.0, "asymmetry": 0.0, "Vzz_axis": "along c"}, "Pt2": {"Vzz_1e21_V_per_m2": -3.66, "asymmetry": 0.03, "Vzz_axis": "along c (towards a neighbouring Al)"}, "Al1": {"Vzz_1e21_V_per_m2": 0.14, "asymmetry": 0.0, "isotope": "27Al", "quadrupole_coupling_size_MHz": 0.479, "highest_NQR_line_MHz": 0.144}, "Al2": {"Vzz_1e21_V_per_m2": 0.24, "asymmetry": 0.0, "isotope": "27Al", "quadrupole_coupling_size_MHz": 0.864, "highest_NQR_line_MHz": 0.259}, "Al3": {"Vzz_1e21_V_per_m2": -1.52, "asymmetry": 0.92, "isotope": "27Al", "quadrupole_coupling_size_MHz": 5.38, "highest_NQR_line_MHz": 1.44}}}, "structure": {"cell": {"a": 4.299, "c": 10.117}, "sites": [["Ca", "2g", 0, 0.5, 0.246], ["Pd", "1a", 0, 0, 0], ["Pt", "1b", 0.5, 0.5, 0], ["Pt", "2g", 0, 0.5, 0.6324], ["Al", "1c", 0.5, 0.5, 0.5], ["Al", "1d", 0, 0, 0.5], ["Al", "2g", 0, 0.5, 0.8762]], "relaxed_in": "r²SCAN", "starting_structure": "a calculated one from the Alexandria database"}, "ground_state": {"method": "r²SCAN", "program": "our DFT code", "energy_above_hull_meV_per_atom": 0, "magnetic_order": "none"}, "notes_on_the_results": {"notes": ["By Löwdin's projections in our DFT code, Pt1's d orbitals hold 9.09 electrons, and dxy + dx²−y² − (dxz + dyz)/2 − dz² is −0.11, with z along the axis of Vzz; Pt2's d orbitals hold 9.10 electrons, and dxy + dx²−y² − (dxz + dyz)/2 − dz² is +0.04, with z along the axis of Vzz. These counts move charge from anions to cations, so they compare only between sites with like neighbours, and to about 0.03 electron. A positive imbalance makes Vzz more positive, but uneven p orbitals, which aren't counted, often outweigh it.", "The gradient at Pd, Pt1 and Pt2 is what is left of large parts that cancel. In our repeats of gradients over 0.3 × 10²¹ V/m² that passed our other checks, our DFT code's and VASP's sizes differed by over a quarter at 3 of 36 sites of Pd.", "We haven't compared a gradient at Pt1 and Pt2 with measurement, so the known error doesn't cover it.", "Where the asymmetry is near 1, Vzz's sign and axis say little."]}, "run_times": {"this_property": ["Our DFT code, r²SCAN single point with electric field gradients (10 atoms, 2,250 k-points): 2.8 min on 4 vCPUs (Intel Xeon).", "Our DFT code, r²SCAN single point with electric field gradients on a coarser k-mesh as a check (10 atoms, 968 k-points): 50 s on 4 vCPUs (Intel Xeon).", "Our DFT code, r²SCAN single point (10 atoms, 486 k-points): 33 s on 4 vCPUs (AMD EPYC).", "Together these used 17 vCPU-minutes."]}}